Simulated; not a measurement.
{"formula": "Y3Te2S", "space_group": "I4/mmm", "property": "relaxed structure and formation energy", "method": {"name": "r²SCAN+rVV10", "program": "dft"}, "notes": ["A learned potential took the relaxation's first steps, and DFT finished it. No distortion of lower symmetry was looked for, except any that an order of spins or orbitals brings, so the crystal may be unstable against one.", "The values with spin–orbit coupling rest on a further run, with no atom moved. All the others leave it out.", "The hull is built from a list of measured and predicted phases of these elements, in the same method. Most of those were relaxed by a learned potential and then loosely by DFT, which in a few left the potential's cell as it was.", "In our tests the cohesive energies of 22 transition metals missed by 0.4 eV per atom on average, and a compound carries its elements' errors in proportion.", "The states at the Fermi level are averaged over about 0.1 eV.", "A label such as Y1 counts that element's sites, in the structure's order.", "The formation energy is relative to hcp Y (ferromagnetic in r²SCAN+rVV10, unlike the real metal; the moments lower that metal by about 40 meV per Y atom), trigonal Te and orthorhombic S₈.", "Our list of phases has no other structure of this formula, so none was compared."], "structure": {"cell": {"a": 4.156, "c": 18.41}, "sites": [["Y", "2a", 0, 0, 0], ["Y", "4e", 0, 0, 0.3589], ["Te", "4e", 0, 0, 0.1741], ["S", "2b", 0, 0, 0.5]], "relaxed_in": "r²SCAN+rVV10", "before_relaxation": {"source": "a calculated one from the Alexandria database", "space_group": "I4/mmm", "cell": {"a": 4.163, "c": 18.746}, "sites": [["Y", "2a", 0, 0, 0], ["Y", "4e", 0, 0, 0.3613], ["Te", "4e", 0, 0, 0.1742], ["S", "2b", 0, 0, 0.5]]}}, "values": {"formation_energy_eV_per_atom": -1.754, "energy_above_hull_meV_per_atom": 94, "cohesive_energy_eV_per_atom": 5.27, "band_gap_eV": 0.0, "states_at_fermi_level_per_eV_per_atom": 0.39, "unenhanced_sommerfeld_coefficient_mJ_per_K2_per_mol_of_atoms": 0.92, "density_g_per_cm3": 5.79, "volume_Å3_per_atom": 26.49, "magnetic_order": "none", "formation_energy_with_spin_orbit_eV_per_atom": -1.748, "band_gap_with_spin_orbit_eV": 0.0, "states_at_fermi_level_with_spin_orbit_per_eV_per_atom": 0.39, "dimensions_of_bonding": 3, "is_polar": false, "nearest_neighbours_Å": {"Y–S": 2.6, "Y–Te": 3.0}, "neighbours": {"Y1": "4 S at 2.94 Å and 2 Te at 3.20 Å [YS₄Te₂ octahedron]", "Y2": "1 S at 2.60 Å and 5 Te (4 at 3.00 and 1 at 3.40 Å) [YSTe₅ octahedron, uneven bonds, angles 78 to 102°]", "Te": "6 Y (4 at 3.00, 1 at 3.20 and 1 at 3.40 Å)", "S": "6 Y (2 at 2.60 and 4 at 2.94 Å, the nearest two 180° apart)"}, "shortest_distances_of_other_pairs_Å": {"Y–Y": 3.92}, "lowest_mixture_of_other_formulas": [{"formula": "Y2TeS", "space_group": "P6_3/mmc", "share_of_atoms": 0.667, "formation_energy_eV_per_atom": -1.982, "structure_is_by_analogy": true}, {"formula": "YTe", "space_group": "P6_3/mmc", "share_of_atoms": 0.333, "formation_energy_eV_per_atom": -1.578, "structure_is_by_analogy": true}], "energy_above_that_mixture_meV_per_atom": 94}, "notes_on_the_results": {"notes": ["Through its 2 Te and 4 S, Y1 shares edges with 12 Y, and corners with 6 Y (Y–S/Te–Y 180°). Through its 5 Te and 1 S, Y2 shares edges with 12 Y, and corners with 6 Y (Y–S/Te–Y 157 to 180°).", "The strongest bonds, judged by their lengths, form a three-dimensional network, which would be layers without the Y–Te bonds of 3.40 Å or more.", "The YTe in the mixture lies 35 meV per atom below a measured form, which is in space group Fm-3m (COD 9008769).", "No lower state came from starting with parallel or opposed spins."], "on_the_method": {"known_error": "On compounds with a large volume per atom in our tests, it missed measured formation enthalpies by 0.06 eV per atom and volumes by 1.7% on average. Its competing phases and elements may have used any of our builds. Put on one zero, their energies agreed within 0.13 meV per atom in nine of ten, but about one magnetic run in fifty ended in another state."}}, "run_times": {"relaxation_and_ground_state": ["The learned potential PET-MAD, first guess at the structure, which DFT may not use (6 atoms): 9 s on 4 vCPUs (AMD EPYC).", "r²SCAN+rVV10 single point, 8 runs: from 9 s (6 atoms, 64 k-points, spin-polarised) to 25 s (6 atoms, 243 k-points, light settings) on 4 vCPUs (Intel Xeon), summing to 2.4 min.", "r²SCAN+rVV10 single point, 2 runs (12 atoms, 100 k-points, spin-polarised, light settings): 12 to 16 s each on 16 vCPUs (Intel Xeon).", "r²SCAN+rVV10 relaxation (6 atoms, 243 k-points, 6 steps): 14 s on 4 vCPUs (Intel Xeon).", "r²SCAN+rVV10 single point with band energies (6 atoms, 400 k-points, bands at 157 k-points): 11 s on 16 vCPUs (Intel Xeon).", "r²SCAN+rVV10 single point with density of states (6 atoms, 147 k-points, 1,176-point k-mesh for the density of states): 18 s on 4 vCPUs (Intel Xeon).", "r²SCAN+rVV10+SOC single point with density of states (6 atoms, 147 k-points, 1,176-point k-mesh for the density of states): 13 s on 16 vCPUs (Intel Xeon).", "Together these used 26 vCPU-minutes."]}}